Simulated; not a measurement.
{"formula": "NH4Li(NH3)4PNH2S3·NH3", "space_group": "P-1", "property": "relaxed structure and formation energy", "method": {"name": "r²SCAN+rVV10", "program": "dft", "known_error": "On molecular and organic crystals with hydrogen in our tests, none with a Hubbard U, it put 14 formation energies 0.1 eV per atom below their measured enthalpies, and made volumes 5% too small, on average. Its competing phases and elements may have used any of our builds. Put on one zero, their energies agreed within 0.13 meV per atom in nine of ten, but about one magnetic run in fifty ended in another state."}, "notes": ["The hull is built from a list of measured and predicted phases of these elements, in the same method. Most of those were relaxed by a learned potential and then loosely by DFT, which in a few left the potential's cell as it was.", "The formation energy leaves out zero-point energy, which matters with so much hydrogen, and in our tests those of compounds rich in N–H bonds lay 0.06 to 0.19 eV per atom below their measured enthalpies.", "The cohesive energy is relative to free atoms, and not to free molecules.", "A label such as N1 counts that element's sites, in the structure's order.", "Our list of phases has no other structure of this formula, so none was compared.", "In a crystal of molecules, the gap in r²SCAN+rVV10 was typically 35 to 45% narrower than by G₀W₀ in our tests."], "structure": {"cell": {"a": 7.046, "b": 7.031, "c": 13.005, "alpha": 87.92, "beta": 88.39, "gamma": 74.45}, "sites": [["Li", "2i", 0.0637, 0.28, 0.4141], ["P", "2i", 0.4519, 0.683, 0.8008], ["N", "2i", 0.0086, 0.4571, 0.6688], ["N", "2i", 0.0161, 0.1758, 0.915], ["N", "2i", 0.128, 0.0652, 0.3031], ["N", "2i", 0.1793, 0.7668, 0.5083], ["N", "2i", 0.2629, 0.6772, 0.8836], ["N", "2i", 0.3172, 0.2367, 0.4954], ["N", "2i", 0.3741, 0.8499, 0.0961], ["H", "2i", 0.0085, 0.6768, 0.1003], ["H", "2i", 0.0024, 0.033, 0.2811], ["H", "2i", 0.0217, 0.3411, 0.6223], ["H", "2i", 0.0622, 0.1512, 0.9887], ["H", "2i", 0.0997, 0.548, 0.2785], ["H", "2i", 0.1291, 0.1033, 0.8681], ["H", "2i", 0.1395, 0.4307, 0.7055], ["H", "2i", 0.1625, 0.9028, 0.4745], ["H", "2i", 0.1367, 0.6797, 0.8469], ["H", "2i", 0.1719, 0.1446, 0.2442], ["H", "2i", 0.2635, 0.6698, 0.458], ["H", "2i", 0.2357, 0.9359, 0.3073], ["H", "2i", 0.2245, 0.8464, 0.0899], ["H", "2i", 0.2642, 0.7633, 0.5711], ["H", "2i", 0.2952, 0.5618, 0.9359], ["H", "2i", 0.3433, 0.3509, 0.5334], ["H", "2i", 0.3567, 0.1185, 0.5454], ["H", "2i", 0.3808, 0.9933, 0.1043], ["H", "2i", 0.4158, 0.2094, 0.4351], ["H", "2i", 0.4317, 0.7657, 0.1608], ["H", "2i", 0.455, 0.7919, 0.0319], ["S", "2i", 0.3185, 0.3405, 0.1018], ["S", "2i", 0.3692, 0.9477, 0.7271], ["S", "2i", 0.4932, 0.545, 0.2968]], "relaxed_in": "r²SCAN+rVV10", "before_relaxation": {"source": "a measured one from the Crystallography Open Database", "space_group": "P-1", "cell": {"a": 7.182, "b": 7.256, "c": 13.128, "alpha": 87.88, "beta": 89.23, "gamma": 74.3}, "sites": [["Li", "2i", 0.0639, 0.2794, 0.4146], ["P", "2i", 0.4545, 0.6877, 0.8029], ["N", "2i", 0.0083, 0.4681, 0.6736], ["N", "2i", 0.0098, 0.1773, 0.9136], ["N", "2i", 0.1291, 0.0694, 0.304], ["N", "2i", 0.1797, 0.7581, 0.511], ["N", "2i", 0.2702, 0.6794, 0.8843], ["N", "2i", 0.3159, 0.2393, 0.4961], ["N", "2i", 0.3812, 0.8454, 0.0981], ["H", "2i", 0.014, 0.705, 0.101], ["H", "2i", 0.0197, 0.0369, 0.2875], ["H", "2i", 0.024, 0.3665, 0.6326], ["H", "2i", 0.05, 0.17, 0.9741], ["H", "2i", 0.0879, 0.5315, 0.2805], ["H", "2i", 0.099, 0.107, 0.879], ["H", "2i", 0.1205, 0.4587, 0.7073], ["H", "2i", 0.1518, 0.877, 0.4804], ["H", "2i", 0.166, 0.697, 0.86], ["H", "2i", 0.1774, 0.1164, 0.2473], ["H", "2i", 0.218, 0.6681, 0.463], ["H", "2i", 0.2186, 0.964, 0.3291], ["H", "2i", 0.252, 0.845, 0.089], ["H", "2i", 0.2765, 0.7459, 0.5569], ["H", "2i", 0.301, 0.587, 0.925], ["H", "2i", 0.3097, 0.3449, 0.5327], ["H", "2i", 0.3312, 0.1353, 0.5393], ["H", "2i", 0.383, 0.96, 0.111], ["H", "2i", 0.4182, 0.2201, 0.4523], ["H", "2i", 0.437, 0.766, 0.149], ["H", "2i", 0.44, 0.793, 0.039], ["S", "2i", 0.319, 0.3339, 0.1004], ["S", "2i", 0.3689, 0.9455, 0.7293], ["S", "2i", 0.4912, 0.5336, 0.2938]]}}, "values": {"formation_energy_eV_per_atom": -0.465, "energy_above_hull_meV_per_atom": 0, "cohesive_energy_eV_per_atom": 3.41, "band_gap_eV": 3.67, "gap_is_direct": false, "least_direct_gap_eV": 3.72, "density_g_per_cm3": 1.36, "volume_Å3_per_atom": 9.4, "magnetic_order": "none", "dimensions_of_bonding": 0, "is_polar": false, "nearest_neighbours_Å": {"N–H": 1.01, "P–N": 1.7, "P–S": 2.01, "Li–N": 2.05}, "neighbours": {"Li": "4 N (2 at 2.05, 1 at 2.06 and 1 at 2.08 Å) [LiN₄ tetrahedron, angles 104 to 117°]", "P": "1 N at 1.70 Å and 3 S (1 at 2.01, 1 at 2.03 and 1 at 2.05 Å)", "N1, N3, N4 and N6": "3 H at 1.02 Å and 1 Li at 2.05 to 2.08 Å", "N2": "3 H (1 at 1.01 and 2 at 1.02 Å)", "N5": "2 H at 1.02 Å (110° apart) and 1 P at 1.70 Å", "N7": "4 H (2 at 1.03, 1 at 1.04 and 1 at 1.07 Å)", "H1, H5 and H12": "1 N at 1.02 Å, facing 1 S at 2.76 to 2.86 Å (N–H···S 133 to 170°)", "H2, H6, H7, H10, H11, H14, H15, H16, H17 and H19": "1 N at 1.02 Å, facing 1 S at 2.53 to 2.73 Å (N–H···S 145 to 174°)", "H3": "1 N at 1.02 Å, facing 1 N at 2.51 Å (N–H···N 138°)", "H4 and H9": "1 N at 1.01 to 1.02 Å, facing 1 N at 2.76 to 2.94 Å (N–H···N 114 to 138°, beyond van der Waals contact)", "H8": "1 N at 1.02 Å, facing 1 N at 2.45 Å (N–H···N 140°)", "H13": "1 N at 1.07 Å, facing 1 N at 1.75 Å (N–H···N 176°)", "H18, H20 and H21": "1 N at 1.03 to 1.04 Å, facing 1 S at 2.28 to 2.37 Å (N–H···S 165 to 172°)", "S1, S2 and S3": "1 P at 2.01 to 2.05 Å"}, "shortest_distances_of_other_pairs_Å": {"Li–Li": 3.78}, "lowest_mixture_of_other_formulas": [{"formula": "(NH4)2S", "space_group": "Fm-3m", "share_of_atoms": 0.833, "formation_energy_eV_per_atom": -0.377, "structure_is_from": "OQMD"}, {"formula": "LiPN2", "space_group": "I-42d", "share_of_atoms": 0.091, "formation_energy_eV_per_atom": -1.015, "structure_is_from": "the Materials Project"}, {"formula": "PN3H6S", "space_group": "Pbca", "share_of_atoms": 0.056, "formation_energy_eV_per_atom": -0.44, "structure_is_from": "the Materials Project"}, {"formula": "Li3PS4", "space_group": "Pmn2_1", "share_of_atoms": 0.02, "formation_energy_eV_per_atom": -1.076, "structure_is_from": "OQMD"}], "energy_above_that_mixture_meV_per_atom": -13}, "measured": ["Measured at an unlisted temperature: a = 7.182 Å, b = 7.256 Å, c = 13.128 Å, α = 87.88°, β = 89.23° and γ = 74.30° (Pfisterer and Korber, Zeitschrift für anorganische und allgemeine Chemie 628, 762, 2002; COD 1536560). The relaxed volume is 5.8% smaller. In the measured cell, the relaxed fractional coordinates put every atom but H within 0.11 Å of its measured place, and every H within 0.36 Å. A measured place of H is often rough, above all where it was found with X-rays, which hardly see H and put it too near the atom that it is bonded to.", "Measured: volume 9.97 Å³/atom (diffraction)."], "notes_on_the_results": {"notes": ["DFT reaches this structure both by itself and after a learned potential has taken the relaxation's first steps. No distortion of lower symmetry was looked for, except any that an order of spins or orbitals brings, so the crystal may be unstable against one.", "Its volume ends 6% smaller than in the measured structure from which it began. The calculation leaves out thermal and zero-point expansion.", "The strongest bonds, judged by their lengths, form separate LiN₄H₁₂, PNH₂S₃, NH₄ and NH₃ groups, and the shortest contact between those is N–H at 1.75 Å. Between atoms other than H it is N–N at 2.81 Å.", "The formation energy is relative to bcc Li, black P (measured enthalpies usually start from red P or else from white P, which lies higher), N₂ molecules, H₂ molecules and orthorhombic S₈.", "The relaxed crystal is itself among the listed phases, one from the Materials Project, and the Materials Project or the COD lists a sample in its space group.", "No moments survive from a start with parallel spins.", "The band gap is indirect, from the zone-boundary point k = (0.5, 0, 0.5) to Γ. The least direct gap lies at Γ. Here k is in the reciprocal axes of the conventional cell."]}, "run_times": {"relaxation_and_ground_state": ["The learned potential PET-MAD, first guess at the structure, which DFT may not use (66 atoms): 31 s on 4 vCPUs (AMD EPYC).", "r²SCAN+rVV10 single point, 2 runs (66 atoms, 18 k-points, spin-polarised): 12 to 18 s each on 16 vCPUs (AMD EPYC).", "r²SCAN+rVV10 relaxation, 3 runs (66 atoms): from 21 s (12 k-points, 10 steps) to 27 s (18 k-points, 11 steps) on 16 vCPUs (AMD EPYC), summing to 74 s.", "r²SCAN+rVV10 single point with band energies, 3 runs (66 atoms, 18 k-points): from 13 s (bands at 15 k-points) to 49 s (bands at 88 k-points) on 16 vCPUs, summing to 76 s.", "Together these used 50 vCPU-minutes."]}}